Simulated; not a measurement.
{"formula": "Ca2SnBr6", "space_group": "P-31m", "property": "phonon spectrum", "method": {"name": "harmonic phonons by finite displacements in r²SCAN+rVV10", "program": "The DFT code for the forces and phonopy 4.13 for the interpolation, with our own scripts for the force constants and sums", "known_error": "In our tests of r²SCAN on insulators without moments, the highest optical frequency at Γ, without any longitudinal shift, was typically 1.3% from the measured one (91 crystals) and the entropy at 298 K 1.2% (62), with nine in ten within about 6 and 4%, but one soft polar mode was 30% too low."}, "notes": ["The force constants are from frozen waves at 4 distinct wavevectors, on a superlattice that is at least 12 Å across.", "The LO–TO splitting is from Born charges and ε∞ found by perturbation theory with r²SCAN.", "The optical frequencies at Γ are without the shift of the longitudinal modes.", "The sums over the modes are given whether or not the crystal survives to each temperature, and leave out anharmonicity and thermal expansion.", "An instability between the calculated wavevectors could be missed, as could a weak one to a uniform strain.", "The Debye temperature is that of a Debye spectrum with the same mean frequency, and can lie far from the usual one, which rests on the sound waves.", "The dispersion's lines are in the reciprocal axes of the conventional cell, and run from Γ up to the wave that doubles the primitive cell. A point with * is interpolated, which is least sure for the lowest branches, and can make a real mode imaginary. At ζ = 0 the longitudinal modes have their shift for that direction.", "The values leave out spin–orbit coupling.", "The remaining notes are on the crystal's structure and ground state.", "The gap of a halide in r²SCAN+rVV10 is typically 25 to 35% too narrow, by our tests."], "caution": "Some of these results are doubtful; see the notes after them.", "structure": {"cell": {"a": 7.381, "c": 6.247}, "sites": [["Ca", "2c", "1/3", "2/3", 0], ["Sn", "1a", 0, 0, 0], ["Br", "6k", 0.3425, 0, 0.2531]], "relaxed_in": "r²SCAN+rVV10", "starting_structure": "a calculated one from the Alexandria database"}, "values": {"has_imaginary_modes": false, "highest_frequency_cm-1": 241, "optical_frequencies_at_gamma_cm-1": [13, 42, 70, 70, 82, 82, 90, 90, 92, 100, 100, 107, 107, 113, 113, 121, 121, 126, 171, 194, 194, 208, 212, 212], "highest_longitudinal_frequency_at_gamma_cm-1": 238, "frequencies_at_zone_boundary_cm-1": {"L": [18, 37, 41, 48, 49, 53, 65, 69, 82, 87, 88, 97, 98, 99, 105, 110, 113, 121, 125, 125, 126, 182, 186, 201, 205, 224, 225], "M": [20, 29, 43, 48, 53, 55, 71, 75, 80, 85, 91, 93, 99, 102, 105, 106, 116, 120, 121, 122, 130, 182, 182, 196, 211, 229, 241], "A": [21, 21, 32, 41, 52, 79, 79, 81, 81, 93, 93, 97, 97, 100, 100, 101, 112, 112, 117, 118, 119, 172, 195, 195, 213, 213, 229]}, "dispersion_cm-1": {"(ζ, 0, 0)": {"ζ = 0": [0, 0, 0, 13, 42, 70, 74, 82, 90, 90, 92, 97, 101, 101, 107, 107, 113, 121, 121, 126, 136, 171, 194, 208, 212, 212, 238], "ζ = 1/4*": [13, 24, 27, 39, 42, 66, 69, 80, 83, 86, 93, 94, 102, 103, 107, 108, 111, 120, 122, 125, 134, 174, 190, 202, 212, 221, 239], "ζ = 1/2": [20, 29, 43, 48, 53, 55, 71, 75, 80, 85, 91, 93, 99, 102, 105, 106, 116, 120, 121, 122, 130, 182, 182, 196, 211, 229, 241]}, "(ζ, ζ, 0)": {"ζ = 0": [0, 0, 0, 13, 42, 70, 74, 82, 90, 90, 92, 97, 101, 101, 107, 107, 113, 121, 121, 126, 136, 171, 194, 208, 212, 212, 238], "ζ = 1/3*": [25, 38, 38, 49, 49, 52, 79, 79, 79, 90, 94, 94, 95, 97, 97, 117, 117, 117, 120, 124, 124, 181, 184, 184, 224, 224, 241], "ζ = 1/2": [20, 29, 43, 48, 53, 55, 71, 75, 80, 85, 91, 93, 99, 102, 105, 106, 116, 120, 121, 122, 130, 182, 182, 196, 211, 229, 241]}, "(0, 0, ζ)": {"ζ = 0": [0, 0, 0, 15, 42, 70, 70, 82, 82, 90, 90, 98, 101, 101, 107, 107, 113, 113, 121, 121, 126, 171, 194, 194, 212, 212, 228], "ζ = 1/4*": [15, 15, 25, 28, 47, 74, 74, 81, 81, 92, 92, 99, 99, 100, 103, 103, 113, 113, 119, 120, 123, 171, 194, 194, 212, 212, 228], "ζ = 1/2": [21, 21, 32, 41, 52, 79, 79, 81, 81, 93, 93, 97, 97, 100, 100, 101, 112, 112, 117, 118, 119, 172, 195, 195, 213, 213, 229]}}, "density_of_states": {"bin_width_cm-1": 20, "percent_of_modes": [2, 9, 10, 8, 20, 16, 13, 0, 3, 7, 6, 6, 0]}, "mean_frequency_cm-1": 111, "mean_frequency_by_element_cm-1": {"Ca": 175, "Sn": 85, "Br": 93}, "debye_temperature_of_the_mean_frequency_K": 212, "widest_gap_cm-1": 35, "branch_groups": [{"branches": 21, "range_cm-1": [0, 136], "kinetic_energy_percent": {"Br": 81, "Sn": 14}}, {"branches": 6, "range_cm-1": [171, 241], "kinetic_energy_percent": {"Ca": 79, "Br": 18}}], "zero_point_energy_meV_per_atom": 20.6, "vibrational_free_energy_meV_per_atom": {"50 K": 19, "100 K": 11, "200 K": -19, "298 K": -60, "600 K": -231, "1000 K": -518}, "vibrational_entropy_J_per_K_mol_atoms": {"50 K": 9.0, "100 K": 20.4, "200 K": 35.6, "298 K": 45.1, "600 K": 62.3, "1000 K": 75.0}, "isochoric_heat_capacity_J_per_K_mol_atoms": {"50 K": 12.7, "100 K": 19.8, "200 K": 23.4, "298 K": 24.2, "600 K": 24.8, "1000 K": 24.9}, "isochoric_specific_heat_at_298_K_J_per_g_K": 0.321, "mean_on_site_force_constant_N_per_m": {"Ca": 82, "Sn": 65, "Br": 49}, "rms_displacement_along_one_axis_at_298_K_Å": {"Ca": 0.157, "Sn": 0.188, "Br": 0.176}, "rms_displacement_along_one_axis_at_0_K_Å": {"Ca": 0.059, "Sn": 0.05, "Br": 0.055}, "rms_displacement_by_axis_at_298_K_Å": {"Ca": {"c": 0.198, "perpendicular to c": 0.132}, "Sn": {"c": 0.266, "perpendicular to c": 0.133}, "Br": {"c": 0.175, "perpendicular to c": 0.177}}}, "ground_state": {"method": "r²SCAN+rVV10", "program": "dft", "energy_above_hull_meV_per_atom": 14, "magnetic_order": "none"}, "notes_on_the_results": {"notes": ["The zone's boundary is listed only where a wave doubles the cell. The softest mode there has 65% of its kinetic energy on Br and 35% on Sn. Sn moves furthest.", "The displacements are rough, since they rest on long waves that slide layers, chains or molecules past one another."]}, "run_times": {"this_property": ["r²SCAN+rVV10 single point (9 atoms, 96 k-points): 23 s on 4 vCPUs (Intel Xeon).", "r²SCAN+rVV10 single point, 30 runs: from 6 s (9 atoms, 96 k-points) to 17 s (18 atoms, 48 k-points) on 16 vCPUs, summing to 5.0 min.", "r²SCAN DFPT permittivity and Born charges with their ground state (9 atoms, 36 k-points, further k-points of its own for the field's response): 37 s on 4 vCPUs (Intel Xeon).", "phonopy, phonon spectrum and thermal properties from given force constants (9 atoms): 3 s on 4 vCPUs (AMD EPYC).", "phonopy, phonon density of states from given force constants (9 atoms): 2 s on 4 vCPUs (AMD EPYC).", "phonopy, phonon dispersion from given force constants (9 atoms): 2 s on 4 vCPUs (AMD EPYC).", "Together these used 84 vCPU-minutes."]}}